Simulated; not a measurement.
{"film": "amorphous CaMgSi₂O₆", "guest": "Ir", "charge": "0", "method": "Plane-wave PAW DFT in our DFT code, at Γ, in fixed periodic cells with one added atom of the guest. Many starts were proposed by a learned potential, and r²SCAN found every structure here, with a cutoff of 330 eV, coarse grids and a held total spin. Energies are single points at those structures, with a free spin and the program's search for lower electronic states, in r²SCAN, r²SCAN+rVV10 and PBEsol at 570 eV, and in HSE06 and DD-PBE0 at 510 eV. (The cutoffs are smooth, and the program's warnings quote their upper ends, 10% higher.) Another method may prefer another site, spin or path than r²SCAN's. DD-PBE0 is PBE0 with 1/ε∞ of exact exchange, here 0.38. A full shell with a wide gap was tested for a magnetic state only in r²SCAN. There is no spin–orbit coupling, and no thermal or zero-point term. A cell's highest filled and lowest empty Kohn–Sham levels are given where they lie at the guest, shifted for its images, which can put them outside the gap.", "cells": "The film is modelled by 6 periodic cells, with no surface, which were chosen from 8 for a low energy, a wide gap and few dangling bonds. First the learned potential PET-MAD-S 1.6 quenched them from the melt at a median rate of about 70 K/ps, with springs to keep hot anions from pairing. r²SCAN, in an earlier build of our DFT code, then aged each by keeping whichever of over 100 local disturbances lowered it, and r²SCAN+rVV10 relaxed it to zero stress. This record uses 2 of them.", "check_against_measurements": "This film and charge haven't been checked. In the method's main check, which it missed, singly charged ions' barriers in SiO₂ and As₂Se₃ were about a quarter too low. Six looser comparisons were from 56% too low to 31% too high, and four disputed or doubtful measurements were missed by factors of 2 to 9.", "known_errors": "Cells' barriers scatter by a median 21% of their mean. A missed chain leaves a barrier too high, and a missed site too low. Searched twice as hard from another seed, 11 barriers under 2.8 eV moved by a mean of 7% (37% at worst). Higher ones are usually too high: 11 moved by a mean of 12% (39% at worst), mostly downwards. The RPA, at r²SCAN's structures, differed from 113 full shells' barriers by a mean of 4%, and VASP's r²SCAN from 14 barriers by 1%. In cells four times as large, 9 barriers at charge +1 moved by a mean of 1.4%, and 3 other saddles weren't found again. Real films have rarer and deeper traps, and other defects, than a few small cells do.", "film_alone": {"atoms_in_a_cell": {"Ca": 11, "Mg": 11, "O": 66, "Si": 22}, "density_g_per_cm3": 2.88, "r²SCAN_permittivity_at_Γ_as_a_median_of_three_cells": {"static": 7.91, "optical": 2.63}, "gap_at_Γ_eV": {"r²SCAN": 4.8, "r²SCAN+rVV10": 4.7, "PBEsol": 4.13, "HSE06": 5.9, "DD-PBE0": 7.95}}, "definitions": "A cell's barrier is the highest top on the lowest chain of hops found that takes the guest from its lowest site to a site at least 10 Å away, and counts from the lowest site. The search, in r²SCAN, pulled the guest from the low sites in many directions, ran elastic bands between some of them, converged the saddles that mattered, and relaxed to both sides of each. The other methods were run only at the first site and r²SCAN's one or two highest tops, so they can miss their own highest. It's that atom's own barrier, with no field and no other defect. The charge is the whole cell's, and the barrier has no correction for its images. The film's strain energy is that of its atoms as they stand, with the guest taken away, over the untouched film. Its lasting change compares the last site with the first, each emptied and relaxed. Two of the film's atoms count as bonded up to 0.33 Å over their covalent radii's sum, unless both are Si, Ge, B or P and they share two or more N, O or C neighbours. A bond is listed as broken or made only if their distance also changes by over 0.5 Å, and a metal's contacts with metals, Si or Ge aren't listed.", "this_charge's_mean_energy_over_the_stablest_at_mid-gap_eV": {"r²SCAN": 0.51, "HSE06": 0.9}, "mean_barrier_eV": {"r²SCAN": 2.68, "r²SCAN+rVV10": 2.66, "PBEsol": 2.35, "HSE06": 2.67, "DD-PBE0": 2.79}, "methods_spread_percent_of_r²SCAN's": 16, "methods_agree_on_the_cells'_order": false, "rates": {"about": "log₁₀ of the rate a second of such a move, from each method's mean barrier, with an assumed prefactor of 10¹³ a second, no field, and the film and the charge unchanged. An error of 0.2 eV is 1.5 powers of ten at 400 °C.", "100 °C": {"r²SCAN": -23.2, "r²SCAN+rVV10": -22.9, "PBEsol": -18.7, "HSE06": -23.1, "DD-PBE0": -24.7, "r²SCAN's_slowest_and_fastest_cells": [-23.9, -22.4]}, "400 °C": {"r²SCAN": -7.1, "r²SCAN+rVV10": -6.9, "PBEsol": -4.6, "HSE06": -7.0, "DD-PBE0": -7.9, "r²SCAN's_slowest_and_fastest_cells": [-7.5, -6.6]}}, "by_cell": {"cell 1": {"search": "11 paths that a learned potential proposed, 1083 pulls (224 of them drawing together atoms of the film that had lost a bond) and 24 bands met 475 sites and 115 converged saddles, in 40,102 force calls, of which the last 7,875 gained little or nothing. It had gone on from a lower site that was found after it first ended.", "barrier_eV": {"r²SCAN": 2.62, "r²SCAN+rVV10": 2.62, "PBEsol": 2.55, "HSE06": 2.57, "DD-PBE0": 2.53}, "r²SCAN": {"lowest_site": {"film's_bonds_changed": {"broken": {"Ca–O": 20, "Mg–O": 12, "Si–O": 4}, "made": {"Ca–O": 19, "Mg–O": 14, "Si–O": 3}}, "neighbours_Å": "O 1.89, O 2.10, Si 2.23, O 2.53, Ca 2.90", "guest's_Bader_charge_e": -0.31, "cell's_moment_μB": 1.0, "guest's_Hirshfeld_moment_μB": 0.72, "highest_filled_level": {"over_the_film's_valence_edge_eV": 2.05, "share_on_the_guest": 0.54}, "lowest_empty_level": {"over_the_film's_valence_edge_eV": 3.1, "share_on_the_guest": 0.66}, "film's_strain_energy_eV": 5.03, "atoms_within_3.6_Å_of_the_guest_xyz": "O -0.64 -1.69 -0.52; O 1.38 1.42 0.71; Si -2.00 0.80 -0.58; O 2.32 -0.71 -0.72; Si 2.65 0.75 -0.15; Ca 0.86 -0.69 -2.69; O 1.56 -2.13 1.56; Mg -2.41 -1.90 0.42; O -1.75 1.46 -2.12; O -2.61 -0.36 1.72; O -3.13 -0.37 -0.82; O -0.56 0.95 3.18; Mg 0.60 -1.29 3.14; O -2.83 2.05 0.17; Ca 0.98 -3.31 -0.67; Ca 0.53 3.50 0.09"}, "highest_top": {"distance_from_the_lowest_site_Å": 5.6, "film's_bonds_changed_since_then": {"broken": {"Ca–O": 4, "Mg–O": 1}, "made": {"Ca–O": 3, "Mg–O": 1, "Si–O": 1}}, "neighbours_Å": "O 1.98, O 2.20, O 2.25, Ca 2.64, Ca 2.71", "guest's_Bader_charge_e": -0.11, "cell's_moment_μB": 1.0, "guest's_Hirshfeld_moment_μB": 0.74, "highest_filled_level": {"over_the_film's_valence_edge_eV": 2.67, "share_on_the_guest": 0.61}, "lowest_empty_level": {"over_the_film's_valence_edge_eV": 4.4, "share_on_the_guest": 0.62}, "film's_strain_energy_eV": 2.32, "atoms_within_3.6_Å_of_the_guest_xyz": "O 0.84 -0.17 -1.78; O 0.17 -1.19 1.84; O -0.83 1.70 1.21; Ca 2.55 0.61 -0.36; Ca -0.86 -2.34 -1.05; Ca -2.80 0.55 0.82; Si 0.50 2.42 1.80; O 1.94 1.76 1.60; Si 0.13 -0.37 -3.21; O -2.80 -1.18 -1.32; Si -0.74 -0.97 3.15; Ca -0.62 3.41 -0.71"}, "hops": [{"top_eV": 1.18, "top_is": "the highest point of a pull or a band, as no saddle converged", "neighbours_at_the_top_Å": "O 2.12, O 2.16, O 2.29, Si 2.33, Mg 3.13", "next_site_eV": 0.26, "neighbours_there_Å": "O 1.98, O 2.06, Si 2.22, Ca 2.80", "guest_moves_Å": 2.2, "film's_largest_move_Å": 0.8, "lesser_sites_passed": 2}, {"top_eV": 2.34, "neighbours_at_the_top_Å": "O 2.05, Si 2.19, O 2.19, O 2.27, Ca 3.15", "next_site_eV": 0.57, "neighbours_there_Å": "O 1.95, O 1.98, O 2.23, Si 2.25, Ca 2.94", "guest_moves_Å": 2.4, "film's_largest_move_Å": 1.9, "lesser_sites_passed": 1}, {"top_eV": 2.62, "neighbours_at_the_top_Å": "O 1.98, O 2.20, O 2.25, Ca 2.64, Ca 2.71", "next_site_eV": 1.48, "neighbours_there_Å": "O 1.97, O 2.00, Ca 2.79", "guest_moves_Å": 5.1, "film's_largest_move_Å": 1.7, "lesser_sites_passed": 9}, {"top_eV": 2.43, "neighbours_at_the_top_Å": "O 2.04, O 2.43, O 2.45, Ca 2.63", "next_site_eV": 1.57, "neighbours_there_Å": "O 1.98, O 2.00, Ca 2.63, Ca 2.69", "guest_moves_Å": 1.9, "film's_largest_move_Å": 1.0}, {"top_eV": 2.4, "neighbours_at_the_top_Å": "O 1.98, O 2.45, O 2.51, Ca 2.79, Ca 2.86", "next_site_eV": 1.25, "neighbours_there_Å": "O 1.96, O 2.02, Si 2.32, Ca 2.93", "guest_moves_Å": 1.5, "film's_largest_move_Å": 0.9}, {"top_eV": 2.48, "neighbours_at_the_top_Å": "O 2.00, O 2.24, O 2.43, Mg 2.55, Ca 2.76", "next_site_eV": 0.19, "neighbours_there_Å": "O 2.00, O 2.09, O 2.25, Mg 2.65, Mg 2.73, Ca 2.97", "guest_moves_Å": 4.8, "film's_largest_move_Å": 1.4, "lesser_sites_passed": 5}], "film's_bonds_changed_at_the_end": {"broken": {"Ca–O": 1, "Mg–O": 1}, "made": {"Si–O": 1}}, "lasting_change_in_the_film_eV": 0.0}}, "cell 2": {"search": "13 paths that a learned potential proposed, 286 pulls (31 of them drawing together atoms of the film that had lost a bond) and 13 bands met 142 sites and 51 converged saddles, in 11,037 force calls, of which the last 3,710 gained little or nothing.", "barrier_eV": {"r²SCAN": 2.73, "r²SCAN+rVV10": 2.71, "PBEsol": 2.15, "HSE06": 2.76, "DD-PBE0": 3.05}, "r²SCAN": {"lowest_site": {"film's_bonds_changed": {"broken": {"Mg–O": 1, "Si–O": 2}, "made": {"Mg–O": 1}}, "neighbours_Å": "O 1.94, O 2.06, Si 2.20, Mg 2.92", "guest's_Bader_charge_e": -0.24, "cell's_moment_μB": 1.0, "guest's_Hirshfeld_moment_μB": 0.83, "highest_filled_level": {"over_the_film's_valence_edge_eV": 1.33, "share_on_the_guest": 0.66}, "lowest_empty_level": {"over_the_film's_valence_edge_eV": 2.42, "share_on_the_guest": 0.76}, "film's_strain_energy_eV": 3.95, "atoms_within_3.6_Å_of_the_guest_xyz": "O 0.50 -1.31 1.34; O -0.03 1.64 -1.26; Si 0.36 1.79 1.22; O -0.05 -2.68 -0.75; Mg -2.50 -0.49 1.43; Si 2.05 -1.49 1.84; O 1.61 2.60 0.72; O -1.03 2.75 1.19; Si -1.37 2.05 -2.04; O 0.60 1.41 2.82; O -2.58 1.83 -0.91; Mg -0.49 -3.13 1.21; O -3.24 -0.97 -0.42; Mg 1.63 2.79 -1.28; O 3.09 -0.26 1.59; O 2.60 -1.29 -1.95; Mg 2.02 -2.75 -0.89; O 3.06 1.30 -1.35; Si -2.55 2.45 0.64"}, "highest_top": {"distance_from_the_lowest_site_Å": 4.4, "film's_bonds_changed_since_then": {"broken": {"Ca–O": 2, "Mg–O": 1}, "made": {"Mg–O": 3, "Si–O": 2}}, "neighbours_Å": "O 2.00, O 2.08, Si 2.23, Si 2.32, O 2.36, Ca 2.99", "guest's_Bader_charge_e": -0.38, "cell's_moment_μB": 1.0, "guest's_Hirshfeld_moment_μB": 0.75, "highest_filled_level": {"over_the_film's_valence_edge_eV": 1.26, "share_on_the_guest": 0.59}, "lowest_empty_level": {"over_the_film's_valence_edge_eV": 3.15, "share_on_the_guest": 0.67}, "film's_strain_energy_eV": 3.94, "atoms_within_3.6_Å_of_the_guest_xyz": "O 0.12 1.28 1.53; O 0.35 -0.43 -2.01; Si -1.58 -0.81 -1.36; Si 1.70 0.45 -1.51; O 1.00 -2.13 0.23; O 1.97 1.83 -0.52; Si 1.02 2.45 0.71; Ca 0.99 -1.19 2.55; O -2.65 -1.39 -0.15; O -2.61 1.61 -0.28; O 2.86 -0.69 -1.12; Si 2.58 -1.90 0.02; O -1.30 -1.90 2.37; Si -2.57 -1.47 1.49; O -1.38 -2.30 -2.02; O -2.74 0.17 1.93; O -2.51 0.17 -2.28; Mg -0.01 -3.33 -0.97; Mg -1.14 1.40 3.06"}, "hops": [{"top_eV": 2.6, "neighbours_at_the_top_Å": "O 1.99, O 2.21, Si 2.25, O 2.31, Si 2.31, O 2.47", "next_site_eV": 1.26, "neighbours_there_Å": "O 1.97, O 1.99, Si 2.21", "guest_moves_Å": 2.9, "film's_largest_move_Å": 1.7, "lesser_sites_passed": 4}, {"top_eV": 2.73, "neighbours_at_the_top_Å": "O 2.00, O 2.08, Si 2.23, Si 2.32, O 2.36, Ca 2.99", "next_site_eV": 1.64, "neighbours_there_Å": "O 1.99, O 2.00, Si 2.49, Ca 2.95", "guest_moves_Å": 3.4, "film's_largest_move_Å": 1.7, "lesser_sites_passed": 5}, {"top_eV": 2.56, "top_is": "the highest point of a pull or a band, as no saddle converged", "neighbours_at_the_top_Å": "O 2.07, O 2.12, Ca 2.65, Si 2.68, Ca 3.13, Ca 3.20", "next_site_eV": 1.65, "neighbours_there_Å": "O 2.03, O 2.11, Ca 2.71, Ca 2.75", "guest_moves_Å": 2.5, "film's_largest_move_Å": 1.7, "lesser_sites_passed": 2}, {"top_eV": 2.52, "neighbours_at_the_top_Å": "O 2.01, O 2.38, O 2.57, Si 2.62, Ca 2.67, Ca 2.86", "next_site_eV": 1.38, "neighbours_there_Å": "O 1.96, O 2.04, O 2.67, Ca 2.76, Ca 3.48", "guest_moves_Å": 1.7, "film's_largest_move_Å": 0.7}, {"top_eV": 2.47, "neighbours_at_the_top_Å": "O 2.01, O 2.46, O 2.51, Ca 2.78", "next_site_eV": 1.22, "neighbours_there_Å": "O 2.08, O 2.09, Mg 2.65, Ca 3.01", "guest_moves_Å": 1.7, "film's_largest_move_Å": 0.7}, {"top_eV": 1.57, "neighbours_at_the_top_Å": "O 2.10, O 2.24, O 2.29, Mg 2.62, Mg 3.08, Ca 3.26", "next_site_eV": 1.23, "neighbours_there_Å": "O 2.06, O 2.11, Mg 2.78", "guest_moves_Å": 1.3, "film's_largest_move_Å": 0.2}], "film's_bonds_changed_at_the_end": {"broken": {"Ca–O": 1, "Mg–O": 1}, "made": {"Ca–O": 1, "Mg–O": 1, "Si–O": 2}}, "lasting_change_in_the_film_eV": -1.01}}}, "run_times": ["further relaxations at one charge, in r²SCAN at the searches' cutoff, in our DFT code, 2 runs (111 atoms): 127 to 134 s each on one H100.", "a stretch of the search for hops, in r²SCAN at the searches' cutoff, in our DFT code, 7 runs (111 atoms): 659 to 4,036 s each on one H100.", "searches for saddles and their ends with a learned potential, and not DFT, 6 runs (111 atoms): 248 to 430 s each on one shared H100.", "saddles from proposed paths, in r²SCAN at the searches' cutoff, in our DFT code, 3 runs (111 atoms): 143 to 578 s each on one H100.", "bands that could complete a lower chain, in r²SCAN at the searches' cutoff, in our DFT code (111 atoms): 104 s on one H100.", "relaxations of the film with the guest taken out, in r²SCAN at the searches' cutoff, in our DFT code, 3 runs (110 atoms): 264 to 386 s each on 4 vCPUs (AMD EPYC 9755).", "single points in r²SCAN, with the search for lower states, in our DFT code, 9 runs (110 to 111 atoms): 98 to 666 s each on 8 vCPUs (AMD EPYC 9755).", "single points in r²SCAN, then r²SCAN+rVV10, then PBEsol, with the search for lower states, in our DFT code, 6 runs (111 atoms): 216 to 316 s each on 8 vCPUs (AMD EPYC 9755).", "single points in HSE06, then DD-PBE0, with the search for lower states, in our DFT code, 6 runs (111 atoms): 29 to 68 s each on one H100."]}